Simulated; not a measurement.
{"formula": "Na3AlF6", "space_group": "P2_1/c", "property": "spin–orbit splittings at the band edges", "method": {"name": "r²SCAN with spin–orbit coupling", "program": "dft", "known_error": "In our tests on 11 semiconductors with no atom heavier than tellurium, r²SCAN's split-off energies were typically 5% under the measured ones (in Carrier and Wei, arXiv:cond-mat/0403409), while its gaps are usually too narrow, and its spin splittings have had only one test against measurement (Sakano et al., arXiv:1205.3005)."}, "notes": ["The bands, and so the gap, were made self-consistent with spin–orbit coupling, with no atom moved.", "The crystal has an inversion, which with time reversal keeps every level twofold, so no band's spins are split.", "Coordinates of k are in the reciprocal axes of the conventional cell.", "The remaining notes are on the crystal's structure and ground state.", "The gap of a halide in r²SCAN is typically 25 to 35% too narrow, by our tests."], "caution": "The crystal's structure or ground state is in some doubt; see the notes after the results.", "values": {"r²SCAN_gap_without_the_coupling_eV": 7.98, "r²SCAN_gap_with_the_coupling_eV": 7.97, "valence_top_at": "zone-boundary point k = (0.5, 0, 0)", "conduction_bottom_at": "Γ", "valence_spin_splitting_meV": 0, "valence_spin_splitting_coefficient_α_eV_Å": 0, "conduction_spin_splitting_meV": 0, "conduction_spin_splitting_coefficient_α_eV_Å": 0}, "structure": {"cell": {"a": 5.354, "b": 5.586, "c": 9.36, "beta": 124.57}, "sites": [["Na", "2a", 0, 0, 0], ["Na", "4e", 0.2287, 0.0583, 0.7465], ["Al", "2d", 0.5, 0, 0.5], ["F", "4e", 0.1767, 0.1748, 0.4513], ["F", "4e", 0.2687, 0.7307, 0.4333], ["F", "4e", 0.3896, 0.0479, 0.2799]], "relaxed_in": "r²SCAN", "starting_structure": "a measured one from the Crystallography Open Database"}, "ground_state": {"method": "r²SCAN", "program": "dft", "energy_above_hull_meV_per_atom": 0, "magnetic_order": "none"}, "notes_on_the_results": {"notes": ["Without the coupling, neither edge is a threefold level that lies clear of the other bands, so no split-off energy is given.", "The remaining notes are on the crystal's structure and ground state.", "Only estimates put some other structures of this formula higher, so one may still be lower. They rest partly on a stored DFT result in the DFT code's r²SCAN, and partly on structures that a learned potential relaxed, and DFT didn't."]}, "run_times": {"this_property": ["r²SCAN+SOC single point with band energies (20 atoms, 36 k-points, with a search for the band edges over many further k-points): 11 s on 16 vCPUs (AMD EPYC)."]}}